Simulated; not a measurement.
{"formula": "C11H8FeN4O7", "space_group": "P-1", "property": "band gap and magnetic moments under pressure", "method": {"name": "r²SCAN+rVV10, from cells of slightly less and more volume with the shape and atoms relaxed, at 0 K", "program": "dft", "known_error": "In our tests of r²SCAN on nine mostly stiff crystals without moments, the gap's dE/d ln V was on average 1.0 eV from the measured one and its dE/dP 7 meV per GPa, though a soft crystal's error per GPa can be many times that, and those tests say nothing of a magnet's slopes."}, "notes": ["Its molecules, chains or layers are only weakly bound to one another, so the modulus, and any slope per GPa, is rough.", "The remaining notes are on the crystal's structure and ground state.", "Without a U, the gap in r²SCAN+rVV10 of a compound with moments on an open d shell can be several times too narrow.", "r²SCAN+rVV10 can choose the wrong magnetic order, or give one to a crystal that really has none."], "caution": "Some of these results are doubtful; see the notes after them.", "structure": {"cell": {"a": 6.767, "b": 10.901, "c": 10.954, "alpha": 108.14, "beta": 98.49, "gamma": 109.23}, "sites": [["Fe", "2i", 0.2138, 0.4133, 0.2178], ["C", "2i", 0.1005, 0.9697, 0.3489], ["C", "2i", 0.2107, 0.7847, 0.0291], ["C", "2i", 0.2112, 0.2064, 0.3665], ["C", "2i", 0.2265, 0.1137, 0.4282], ["C", "2i", 0.3545, 0.1629, 0.5585], ["C", "2i", 0.3806, 0.0746, 0.6313], ["C", "2i", 0.3872, 0.8782, 0.1411], ["C", "2i", 0.3995, 0.6926, 0.2292], ["C", "2i", 0.4639, 0.8334, 0.2372], ["C", "2i", 0.4584, 0.0194, 0.1529], ["C", "2i", 0.4853, 0.3062, 0.6453], ["O", "2i", 0.022, 0.4984, 0.3183], ["O", "2i", 0.2161, 0.6733, 0.5586], ["O", "2i", 0.2114, 0.4399, 0.8595], ["O", "2i", 0.2689, 0.5779, 0.1368], ["O", "2i", 0.289, 0.9454, 0.5873], ["O", "2i", 0.4162, 0.3511, 0.1129], ["O", "2i", 0.4907, 0.5825, 0.372], ["N", "2i", 0.0093, 0.1454, 0.723], ["N", "2i", 0.0606, 0.7125, 0.9371], ["N", "2i", 0.1931, 0.2789, 0.3115], ["N", "2i", 0.4977, 0.8688, 0.848], ["H", "2i", 0.0623, 0.4715, 0.7388], ["H", "2i", 0.094, 0.5749, 0.4115], ["H", "2i", 0.1547, 0.6367, 0.621], ["H", "2i", 0.1574, 0.3372, 0.8273], ["H", "2i", 0.2402, 0.7722, 0.5886], ["H", "2i", 0.1951, 0.4742, 0.9491], ["H", "2i", 0.4593, 0.2794, 0.1312], ["H", "2i", 0.4501, 0.5682, 0.874]], "relaxed_in": "r²SCAN+rVV10", "starting_structure": "a measured one from the Crystallography Open Database"}, "values": {"gap_slope_with_pressure_meV_per_GPa": 16.4, "gap_slope_with_log_volume_eV": -0.27, "least_direct_gap_slope_with_log_volume_eV": -0.2, "log_moment_slope_with_log_volume": -0.21, "hydrostatic_bulk_modulus_GPa": 16.2}, "ground_state": {"method": "r²SCAN+rVV10", "program": "dft", "energy_above_hull_meV_per_atom": 290, "band_gap_eV": 0.08, "magnetic_order": "ferromagnetic", "kind_of_order_is_decided_in_this_method": false}, "notes_on_the_results": {"notes": ["With 1% less and more volume (steps of 0.01 in ln V), and the shape and atoms relaxed, in the same magnetic order, the pressure changes by +0.17 and −0.16 GPa, which is a bulk modulus of 16.2 GPa. Each 1% of volume changes a by 0.86%, b by 0.20% and c by 0.09%, and the angles too.", "The r²SCAN+rVV10 gap changes by +3 meV when squeezed and by −3 meV when stretched, so dE/d ln V is −0.27 eV and dE/dP is 16.4 meV per GPa.", "The least direct gap changes by +2 meV when squeezed and by −2 meV when stretched, so its dE/d ln V is −0.20 eV and its dE/dP is 12.6 meV per GPa.", "The integral of the spin density's size, which is 0.14 μB per atom, changes by +0.22% when squeezed and by −0.21% when stretched, so d ln m/d ln V is −0.21. The net moment doesn't change.", "A slope of under 1 eV in the volume is within the method's error, so even its sign is unsure.", "The remaining notes are on the crystal's structure and ground state.", "Its volume ends 5% smaller than in the measured structure from which it began. The calculation leaves out thermal and zero-point expansion.", "The magnetic order is undecided, since the lowest states are too close to rank with confidence."]}, "run_times": {"this_property": ["r²SCAN+rVV10 relaxation in a fixed cell, 11 runs (62 atoms, 160 k-points, spin-polarised): from 2.8 min (4 steps) to 22 min (7 steps) on 16 vCPUs, summing to 1.9 h.", "r²SCAN+rVV10 single point with band energies, 3 runs (62 atoms, 160 k-points, bands at 201 k-points, spin-polarised): 2.1 to 8.6 min each on 16 vCPUs, summing to 16 min.", "Together these used 34 vCPU-hours."]}}